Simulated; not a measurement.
{"material": "amorphous SiO₂/largely crystalline HfO₂ with an oxide layer of 50% La and 50% Nb", "family": "dipole layers between amorphous silica and largely crystalline hafnia", "design": {"dopant": "La", "codopant": "Nb", "share": 50}, "added_cations_1e14_per_cm2": {"La": 3.63, "Nb": 3.63}, "method": "Learned potentials made this structure. NEP89 quenched the two films, and PET-MAD relaxed them, and then, with every mass set to 25 u, melted the middle of the stack at 5000 K, held it at 3200 K for 4.5 ps, cooled it to 1400 K in 9 ps and then to 100 K, and relaxed it. r²SCAN at 500 eV (PAW, Γ point, dipole correction) then relaxed it for up to 12 steps, towards 0.12 eV/Å. Atoms tagged 0 stayed where the potentials put them, and those tagged 2 moved as one body. The undoped stacks' and crystalline oxides' values were calculated beforehand in the DFT code, with the same PAW files. A threshold shift is the vacuum step of a blank, which is the same stack with a layer of HfO₂, less this stack's.", "check_against_measurements": "This method missed its check: for six elements, differences between mean shifts were 0.32 V off, where 0.25 was allowed and predicting no change gives 0.44. That supports a large change's direction, and not its size. The other quantities are unchecked. No measured shift was compared for Nb.", "limits": "There is no silicon channel, gate metal or fixed charge, and the layer was put at the interface by hand. The potentials have no explicit long-range electrostatics. PET-MAD's energies favour large dipoles more than r²SCAN's do, so it probably exaggerates differences between layers. The slab's free faces can set its gap. The melt's height is fixed by an assumed volume for each oxide, which the added thickness mostly repeats.", "note": "This is one small glass. Its step scatters from glass to glass by 0.6 to 1.2 V, depending on the layer, so only the mean of many is a prediction. A state's shares are as the DFT code divides it among the atoms, and another division would give other shares.", "zero_of_the_shifts": "The blank only adds HfO₂ to HfO₂, which should shift nothing, yet its vacuum step lies 0.26 ± 0.05 V from that of the stack with no layer, for an unknown cause. So the zero of these shifts is unsure by about that much, and those from the blank were mostly more negative than the measured ones.", "threshold_shift_of_all_cells_V": {"mean": -0.347, "standard_error": 0.067, "cells": 127, "mean_from_the_stack_with_no_layer": -0.077}, "r2SCAN": {"vacuum_step_hafnia_less_silica_eV": -1.651, "slab_gap_eV": 3.463, "highest_filled_state_shares": {"O": 0.95, "Si": 0.02, "Hf": 0.01, "La": 0.01, "Nb": 0.01}, "lowest_empty_state_shares": {"O": 0.34, "Si": 0.03, "Hf": 0.02, "La": 0.01, "Nb": 0.61}, "threshold_shift_V": 0.268, "largest_force_left_eV_per_angstrom": 0.087, "dopants": {"La": {"effective_coordination_number": 6.28, "oxygen_bond_angstrom": 2.484, "share_of_its_oxygens_on_Si": 0.43, "share_of_its_oxygens_on_Hf": 0.43}, "Nb": {"effective_coordination_number": 4.69, "oxygen_bond_angstrom": 1.917, "share_of_its_oxygens_on_Si": 0.19, "share_of_its_oxygens_on_Hf": 0.52}}, "Si_O_Si_bridges": 43, "oxygens_on_one_Si": 10, "O_O_bonds": 0}, "structure_from_the_learned_potentials": {"cell_angstrom": [10.5, 10.5, 30.0], "elements": "O O O O O O O O Si O Si O O O Si O Si O O Si O Si O O Si Si Si O O O Si O O O Si O Si O O O Si O O O O O O O O Si Si Si Si O Si O O O O Si O O Si O Si O Si O O O Si Si Hf O O Hf Hf O O O O Hf O O O O O Hf O Hf O O O O Hf O O Hf O Hf O Hf O O O O O O Hf O O O O Hf Hf Hf O Hf O O Hf O O O Hf O Hf O O O Hf Hf O O Hf O Hf O O O Hf O Hf O O O O La La La O O Nb O O O O La O Nb O Nb O O O O Nb O", "tags": "001010101101101100101000000111100101010101101000101000101111001110101011212122221212212111121121211212122211222212112122112122122122112111121211111111111111111111111111", "positions_angstrom": [[5.346, 7.885, 5.722], [6.791, 5.822, 6.123], [7.534, 2.339, 14.124], [0.037, 2.566, 6.938], [7.902, 6.962, 11.764], [3.437, 4.273, 8.357], [7.492, 4.491, 12.773], [1.665, 0.792, 5.97], [2.499, 10.357, 12.055], [6.364, 0.829, 10.413], [1.586, 2.216, 6.732], [7.287, 4.936, 10.145], [0.586, 1.868, 14.867], [2.336, 8.826, 7.468], [7.81, 0.384, 9.788], [1.748, 3.531, 10.208], [7.77, 0.373, 6.571], [4.191, 5.452, 6.098], [5.47, 5.724, 11.781], [1.474, 7.513, 7.945], [3.01, 6.394, 11.368], [8.383, 5.905, 6.392], [7.542, 0.557, 8.166], [5.347, 9.317, 7.918], [9.937, 8.491, 6.182], [5.214, 8.133, 9.033], [2.143, 9.734, 6.107], [3.404, 4.072, 12.611], [6.9, 9.249, 12.641], [3.799, 8.4, 9.744], [10.176, 1.283, 11.677], [5.153, 6.782, 8.118], [8.458, 3.424, 8.258], [5.663, 2.511, 12.214], [2.932, 2.97, 9.172], [3.921, 0.462, 11.547], [5.375, 6.476, 6.521], [8.206, 9.381, 10.306], [8.534, 5.994, 8.017], [2.104, 8.803, 11.62], [9.028, 3.075, 6.76], [7.42, 7.399, 16.711], [9.908, 4.74, 9.97], [8.937, 9.77, 6.272], [0.579, 5.242, 12.291], [9.098, 7.178, 5.646], [3.725, 9.862, 5.666], [1.899, 6.135, 7.165], [9.117, 1.182, 10.429], [8.52, 4.809, 9.128], [7.319, 8.457, 11.335], [2.922, 4.879, 6.926], [5.168, 9.394, 6.29], [10.449, 7.977, 7.637], [10.195, 0.519, 14.613], [0.84, 8.941, 5.403], [6.185, 7.99, 10.259], [10.324, 2.89, 11.918], [9.615, 0.598, 13.061], [6.473, 3.289, 13.426], [6.382, 10.398, 5.857], [2.355, 1.893, 8.118], [2.626, 7.715, 10.553], [4.232, 2.412, 9.946], [3.993, 5.603, 12.357], [8.192, 1.866, 6.063], [5.053, 1.558, 11.054], [2.261, 3.598, 6.134], [1.49, 7.262, 9.525], [8.988, 4.465, 5.908], [0.485, 4.189, 11.074], [7.073, 5.57, 11.618], [3.931, 2.388, 24.172], [8.917, 0.574, 15.637], [2.642, 4.141, 24.542], [8.857, 0.823, 17.714], [1.266, 4.14, 23.072], [0.143, 9.39, 22.775], [7.923, 5.883, 22.581], [7.918, 9.385, 22.581], [9.358, 5.841, 18.6], [3.928, 9.388, 24.172], [1.701, 4.92, 14.783], [5.396, 5.889, 22.774], [5.082, 7.638, 24.593], [6.621, 5.66, 18.907], [2.67, 9.388, 22.589], [8.078, 2.675, 20.519], [1.456, 7.596, 20.973], [0.234, 4.047, 19.088], [2.526, 8.283, 15.764], [7.888, 7.637, 24.533], [4.005, 0.388, 20.086], [4.091, 4.213, 20.842], [1.265, 7.641, 23.074], [8.307, 4.688, 16.12], [2.637, 0.638, 24.543], [2.719, 9.375, 20.461], [2.779, 0.312, 16.69], [3.933, 5.888, 24.17], [6.128, 9.359, 19.12], [6.517, 4.139, 23.067], [6.985, 0.748, 20.754], [10.328, 7.641, 24.597], [5.084, 4.138, 24.594], [2.64, 7.641, 24.545], [5.178, 9.033, 15.854], [1.711, 2.578, 18.788], [9.176, 9.388, 24.164], [2.673, 5.892, 22.588], [0.146, 2.39, 22.776], [5.392, 9.39, 22.777], [6.856, 0.714, 17.356], [9.178, 2.389, 24.165], [5.729, 0.91, 18.995], [0.207, 7.483, 19.228], [5.079, 0.639, 24.596], [2.802, 2.273, 20.427], [7.886, 0.641, 24.53], [10.326, 0.639, 24.594], [1.158, 9.287, 16.8], [1.379, 5.836, 19.049], [7.889, 4.141, 24.542], [6.707, 7.517, 20.974], [6.509, 0.64, 23.064], [7.92, 2.397, 22.581], [7.679, 9.216, 20.407], [0.149, 5.891, 22.781], [10.331, 4.137, 24.596], [1.617, 0.656, 20.974], [1.263, 0.64, 23.072], [9.178, 5.887, 24.167], [8.93, 9.835, 18.967], [1.512, 4.008, 20.873], [6.512, 7.64, 23.064], [1.584, 9.014, 18.819], [2.89, 5.949, 20.398], [9.278, 4.299, 20.614], [3.183, 2.971, 15.872], [2.671, 2.386, 22.59], [7.991, 5.944, 20.385], [5.394, 2.39, 22.776], [1.536, 2.218, 16.763], [6.716, 4.226, 20.984], [4.101, 5.442, 18.623], [0.343, 0.613, 17.28], [9.144, 7.67, 20.462], [6.909, 0.013, 14.574], [9.754, 4.049, 14.336], [1.362, 7.132, 13.937], [10.367, 7.81, 17.25], [3.849, 7.706, 20.024], [5.316, 4.202, 19.396], [2.637, 10.087, 13.633], [4.801, 0.866, 14.617], [0.267, 3.723, 17.05], [5.393, 4.015, 14.398], [5.36, 7.532, 17.879], [9.402, 2.253, 19.07], [8.88, 6.32, 16.619], [3.764, 6.215, 13.862], [3.738, 10.041, 15.264], [9.867, 6.413, 14.957], [4.36, 2.54, 18.917], [1.206, 0.703, 11.512], [6.762, 2.754, 19.023], [3.413, 4.224, 14.53], [0.333, 9.562, 14.892]]}, "structure_after_r2SCAN": {"cell_angstrom": [10.5, 10.5, 30.0], "elements": "O O O O O O O O Si O Si O O O Si O Si O O Si O Si O O Si Si Si O O O Si O O O Si O Si O O O Si O O O O O O O O Si Si Si Si O Si O O O O Si O O Si O Si O Si O O O Si Si Hf O O Hf Hf O O O O Hf O O O O O Hf O Hf O O O O Hf O O Hf O Hf O Hf O O O O O O Hf O O O O Hf Hf Hf O Hf O O Hf O O O Hf O Hf O O O Hf Hf O O Hf O Hf O O O Hf O Hf O O O O La La La O O Nb O O O O La O Nb O Nb O O O O Nb O", "tags": "001010101101101100101000000111100101010101101000101000101111001110101011212122221212212111121121211212122211222212112122112122122122112111121211111111111111111111111111", "positions_angstrom": [[5.346, 7.885, 5.722], [6.791, 5.822, 6.123], [7.583, 2.3, 14.027], [0.037, 2.566, 6.938], [7.924, 6.938, 11.728], [3.437, 4.273, 8.357], [7.463, 4.479, 12.742], [1.665, 0.792, 5.97], [2.484, 10.409, 11.938], [6.394, 0.824, 10.403], [1.586, 2.216, 6.732], [7.279, 4.911, 10.132], [0.612, 1.713, 14.67], [2.336, 8.826, 7.468], [7.828, 0.373, 9.767], [1.748, 3.532, 10.19], [7.77, 0.373, 6.571], [4.191, 5.452, 6.098], [5.467, 5.782, 11.731], [1.474, 7.513, 7.945], [2.982, 6.518, 11.518], [8.383, 5.905, 6.392], [7.542, 0.557, 8.166], [5.347, 9.317, 7.918], [9.937, 8.491, 6.182], [5.214, 8.133, 9.033], [2.143, 9.734, 6.107], [3.424, 4.095, 12.533], [6.836, 9.181, 12.595], [3.824, 8.396, 9.775], [10.202, 1.281, 11.538], [5.153, 6.782, 8.118], [8.458, 3.424, 8.258], [5.651, 2.494, 12.182], [2.932, 2.97, 9.172], [3.948, 0.421, 11.458], [5.375, 6.476, 6.521], [8.243, 9.39, 10.326], [8.534, 5.994, 8.017], [2.019, 8.883, 11.511], [9.028, 3.075, 6.76], [7.361, 7.346, 16.496], [9.916, 4.763, 9.946], [8.937, 9.77, 6.272], [0.6, 5.21, 12.247], [9.098, 7.178, 5.646], [3.725, 9.862, 5.666], [1.899, 6.135, 7.165], [9.162, 1.188, 10.289], [8.52, 4.809, 9.128], [7.336, 8.43, 11.3], [2.922, 4.879, 6.926], [5.168, 9.394, 6.29], [10.449, 7.977, 7.637], [10.212, 0.375, 14.404], [0.84, 8.941, 5.403], [6.249, 7.966, 10.189], [10.284, 2.88, 11.848], [9.648, 0.49, 12.858], [6.482, 3.25, 13.386], [6.382, 10.398, 5.857], [2.355, 1.893, 8.118], [2.618, 7.745, 10.552], [4.242, 2.413, 9.922], [4.023, 5.63, 12.37], [8.192, 1.866, 6.063], [5.068, 1.544, 11.011], [2.261, 3.598, 6.134], [1.525, 7.212, 9.518], [8.988, 4.465, 5.908], [0.48, 4.174, 11.031], [7.065, 5.565, 11.593], [3.86, 2.222, 23.903], [8.945, 0.454, 15.436], [2.571, 3.976, 24.273], [8.867, 0.66, 17.509], [1.194, 3.974, 22.803], [0.072, 9.225, 22.507], [7.852, 5.718, 22.312], [7.846, 9.22, 22.312], [9.283, 5.727, 18.367], [3.856, 9.222, 23.904], [1.724, 4.845, 14.743], [5.325, 5.724, 22.505], [5.01, 7.473, 24.324], [6.539, 5.483, 18.634], [2.598, 9.223, 22.32], [8.002, 2.519, 20.255], [1.384, 7.43, 20.717], [0.152, 3.912, 18.839], [2.541, 8.211, 15.578], [7.816, 7.471, 24.265], [3.943, 0.226, 19.822], [4.022, 4.05, 20.591], [1.193, 7.476, 22.805], [8.21, 4.601, 15.965], [2.565, 0.473, 24.275], [2.679, 9.211, 20.211], [2.772, 0.212, 16.557], [3.862, 5.722, 23.901], [6.06, 9.202, 18.84], [6.445, 3.974, 22.798], [6.913, 0.587, 20.478], [10.257, 7.475, 24.328], [5.012, 3.973, 24.326], [2.568, 7.476, 24.276], [5.153, 8.968, 15.679], [1.65, 2.471, 18.556], [9.105, 9.222, 23.896], [2.602, 5.726, 22.32], [0.074, 2.225, 22.507], [5.321, 9.225, 22.508], [6.876, 0.577, 17.12], [9.107, 2.224, 23.897], [5.678, 0.749, 18.715], [0.13, 7.348, 19.0], [5.008, 0.474, 24.328], [2.741, 2.099, 20.164], [7.815, 0.476, 24.261], [10.255, 0.474, 24.325], [1.14, 9.159, 16.604], [1.296, 5.692, 18.784], [7.818, 3.976, 24.274], [6.619, 7.352, 20.7], [6.438, 0.475, 22.796], [7.849, 2.232, 22.313], [7.599, 9.049, 20.137], [0.077, 5.726, 22.512], [10.259, 3.972, 24.327], [1.549, 0.496, 20.708], [1.192, 0.474, 22.803], [9.106, 5.722, 23.899], [8.9, 9.651, 18.737], [1.438, 3.872, 20.624], [6.441, 7.474, 22.795], [1.531, 8.861, 18.598], [2.806, 5.773, 20.127], [9.187, 4.15, 20.341], [3.193, 2.837, 15.734], [2.6, 2.221, 22.321], [7.902, 5.79, 20.114], [5.322, 2.225, 22.507], [1.521, 2.082, 16.55], [6.629, 4.065, 20.716], [4.001, 5.262, 18.359], [0.344, 0.47, 17.091], [9.059, 7.506, 20.229], [6.884, -0.058, 14.504], [9.71, 3.897, 14.276], [1.311, 7.0, 13.794], [10.334, 7.68, 17.012], [3.778, 7.532, 19.771], [5.236, 4.034, 19.132], [2.559, 10.205, 13.523], [4.786, 0.83, 14.51], [0.165, 3.54, 16.801], [5.413, 3.94, 14.386], [5.262, 7.375, 17.597], [9.364, 2.081, 18.865], [8.802, 6.244, 16.409], [3.847, 6.142, 13.912], [3.714, 9.99, 15.098], [9.797, 6.283, 14.768], [4.293, 2.367, 18.662], [1.255, 0.8, 11.336], [6.698, 2.605, 18.755], [3.43, 4.156, 14.463], [0.31, 9.404, 14.689]]}, "run_times": ["melt and quench of 2 cells with the learned potential PET-MAD, 64 runs (168 atoms): 2,417 to 5,120 s each on 4 vCPUs (AMD EPYC, Intel Xeon).", "r²SCAN relaxation, 127 runs (168 atoms): 125 to 1,059 s each on 16 vCPUs (AMD EPYC, Intel Xeon).", "HSE06 single point, 4 runs (168 atoms): 414 to 1,059 s each on 16 vCPUs (AMD EPYC, Intel Xeon)."]}